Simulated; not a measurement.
{"formula": "LiTl2PuF6", "space_group": "Pmmn", "property": "relaxed structure and formation energy", "method": {"name": "r²SCAN+U (U = 1 eV on Pu)", "program": "dft", "known_error": "On 18 oxides and halides of Np and Pu in our tests, each left out of the fit of its elements' energies, it missed measured formation enthalpies by 0.04 eV per atom on average, but, partly against estimated enthalpies, it put some halides 0.05 to 0.27 too low."}, "notes": ["A learned potential took the relaxation's first steps, and DFT finished it. No distortion of lower symmetry was looked for, except any that an order of spins or orbitals brings, so the crystal may be unstable against one.", "The values with spin–orbit coupling rest on a further run, with no atom moved and the spins started along c. All the others leave it out.", "The hull is built from a list of measured and predicted phases of these elements, in the same method. Most of those were relaxed by a learned potential and then loosely by DFT, which in a few left the potential's cell as it was.", "The energies of the metals with a U, and of O₂, F₂ and Cl₂, each have a shift that is fitted to measured formation enthalpies.", "The density takes Pu's mass number as 244.", "A label such as F1 counts that element's sites, in the structure's order.", "The formation energy is relative to bcc Li, hcp Tl, Pu's fitted energy and F₂'s fitted energy.", "Our list of phases has no other structure of this formula, so none was compared.", "The moments on plutonium are the spins alone, without the orbital moment, which opposes the spin and is usually as large or larger. The real moments on plutonium, and their order, may be quite different, or they may vanish. With five 5f electrons plutonium's real moment is about 1 μB at most, and with six it is zero, so a larger spin here doesn't mean a larger real moment.", "Plutonium has no stable isotope, so this crystal is radioactive.", "The formation energy isn't corrected for spin–orbit coupling.", "In our tests on NpO₂ and PuO₂, the gap in r²SCAN+U was 0.9 to 1.4 eV too narrow (against the measured gaps in McCleskey et al., J. Appl. Phys. 113, 013515, 2013).", "With spin–orbit coupling a gap in r²SCAN+U is usually too narrow, so it needn't be nearer the real one than the gap without.", "r²SCAN+U can choose the wrong magnetic order, or give one to a crystal that really has none."], "caution": "Some of these results are doubtful; see the notes after them.", "values": {"formation_energy_eV_per_atom": -3.002, "energy_above_hull_meV_per_atom": 83, "band_gap_eV": 1.63, "gap_is_direct": true, "least_direct_gap_eV": 1.63, "density_g_per_cm3": 7.25, "volume_Å3_per_atom": 17.72, "magnetic_order": "ferromagnetic", "kind_of_order_is_decided_in_this_method": false, "net_moment_μB_per_formula_unit": 5.0, "band_gap_with_spin_orbit_eV": 1.04, "dimensions_of_bonding": 3, "is_polar": false, "nearest_neighbours_Å": {"Li–F": 1.86, "Pu–F": 2.24, "Tl–F": 2.61}, "neighbours": {"Li": "4 F (2 at 1.86 and 2 at 1.88 Å) [LiF₄ tetrahedron, angles 104 to 129°]", "Tl": "5 F (1 at 2.61, 2 at 2.67 and 2 at 2.93 Å) [2 more F at 3.28 Å]", "Pu": "6 F (2 at 2.24, 2 at 2.31 and 2 at 2.33 Å) [PuF₆ octahedron, angles 76 to 102°]", "F1": "1 Li at 1.88 Å, 1 Pu at 2.31 Å and 1 Tl at 2.61 Å", "F2": "1 Li at 1.86 Å and 1 Pu at 2.24 Å", "F3": "1 Pu at 2.33 Å and 4 Tl (2 at 2.67 and 2 at 2.93 Å)"}, "shortest_distances_of_other_pairs_Å": {"Tl–Tl": 3.78, "Tl–Pu": 3.84, "Li–Pu": 3.88, "Li–Tl": 3.94}, "lowest_mixture_of_other_formulas": [{"formula": "PuF3", "space_group": "P6_3cm", "share_of_atoms": 0.4, "formation_energy_eV_per_atom": -4.229, "structure_is_by_analogy": true}, {"formula": "TlF", "space_group": "Pbcm", "share_of_atoms": 0.4, "formation_energy_eV_per_atom": -1.893, "structure_is_from": "the Materials Project"}, {"formula": "LiF", "space_group": "Fm-3m", "share_of_atoms": 0.2, "formation_energy_eV_per_atom": -3.182, "structure_is_from": "the Materials Project"}], "energy_above_that_mixture_meV_per_atom": 83}, "structure": {"origin_choice": 2, "cell": {"a": 6.495, "b": 7.761, "c": 7.029}, "sites": [["Li", "2a", 0.25, 0.25, 0.1734], ["Tl", "4e", 0.25, 0.5067, 0.6567], ["Pu", "2b", 0.25, 0.75, 0.1818], ["F", "4e", 0.25, 0.0319, 0.2884], ["F", "4f", 0.0141, 0.25, 0.0229], ["F", "4f", 0.5093, 0.25, 0.5728]], "relaxed_in": "r²SCAN+U (U = 1 eV on Pu)", "before_relaxation": {"source": "a calculated one from the Alexandria database", "space_group": "Pmmn", "origin_choice": 2, "cell": {"a": 6.58, "b": 8.086, "c": 6.948}, "sites": [["Li", "2a", 0.25, 0.25, 0.1771], ["Tl", "4e", 0.25, 0.5048, 0.6621], ["Pu", "2b", 0.25, 0.75, 0.1865], ["F", "4e", 0.25, 0.0266, 0.2794], ["F", "4f", 0.0034, 0.25, 0.0293], ["F", "4f", 0.5074, 0.25, 0.5731]]}}, "notes_on_the_results": {"notes": ["The lowest orders that were compared lie within 1 meV per magnetic atom of each other, so in this method the crystal would order only below about 10 K, if at all, unless other pairs of spins couple more strongly.", "Through its 4 F, Li shares corners with 2 Tl and 4 Pu. Through its 5 F, Tl shares a face with 1 Pu, edges with 4 Tl, and corners with 1 Li, 4 Tl (Tl–F–Tl 159°) and 2 Pu. Through its 6 F, Pu shares faces with 2 Tl, and corners with 4 Li and 4 Tl.", "The magnetic order is undecided, since the lowest states are too close to rank with confidence.", "The gap depends on the order: in r²SCAN+U and on the same k-points, another state, with opposed spins and no net moment, has a gap that is 0.05 eV wider.", "Occupations of the f shells' natural orbitals, out of 1 for each spin, with U = 1 eV on Pu: Pu, majority 0.99 × 5, 0.06, 0.05 and minority 0.05, 0.04, 0.03, 0.02 × 3, 0.01. These 5f orbitals are found without spin–orbit coupling, which would mix them, so the real states are combinations of them.", "The electrons with a U may settle in several states, and this is the lowest that a search found in this cell.", "The band gap is direct, at Γ. Both edges of the gap belong to the majority spin."]}, "run_times": {"relaxation_and_ground_state": ["The learned potential PET-OMat, first guess at the structure, which DFT may not use (20 atoms): 13 s on 4 vCPUs (Intel Xeon).", "r²SCAN+U single point, 8 runs (20 atoms, spin-polarised): from 36 s (3×3×3 k-mesh, light settings) to 73 s (36 k-points, light settings) on 4 vCPUs (Intel Xeon), summing to 7.8 min.", "r²SCAN+U single point, 6 runs (40 atoms, spin-polarised, light settings): from 23 s (18 k-points) to 57 s (16 k-points) on 16 vCPUs (Intel Xeon), summing to 4.0 min.", "r²SCAN+U search for the lowest filling of the orbitals, 2 runs (20 atoms, 8 k-points, spin-polarised, light settings): 34 to 44 s each on 4 vCPUs (Intel Xeon).", "r²SCAN+U relaxation, 3 runs (20 atoms, spin-polarised): from 99 s (120 k-points, 2 steps) to 4.6 min (36 k-points, 19 steps) on 16 vCPUs (Intel Xeon), summing to 7.9 min.", "r²SCAN+U single point with band energies, 3 runs (20 atoms, spin-polarised): from 26 s (3×3×3 k-mesh, bands at 14 k-points) to 88 s (120 k-points, bands at 16 k-points) on 16 vCPUs (Intel Xeon), summing to 3.2 min.", "r²SCAN+U+SOC single point with band energies, 2 runs (20 atoms, 3×3×3 k-mesh): 2.9 min (bands at 14 k-points) and 13 min (with a search for the band edges over many further k-points) on 16 vCPUs (Intel Xeon).", "Together these used 8.8 vCPU-hours."]}}